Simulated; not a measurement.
{"formula": "Na4AlSbO6", "space_group": "C2", "property": "electric field gradients and quadrupole couplings", "method": {"name": "r²SCAN", "program": "dft", "known_error": "In our tests on 74 crystals, 83 quadrupole couplings of various elements lay typically 10% from the measured ones, and within 25% four times in five, though small ones can be far off."}, "notes": ["The gradients are for atoms at rest. Vzz is the tensor's principal value of largest size. A coupling is the size of eQVzz/h, for the isotope's tabulated quadrupole moment Q (Stone, IAEA, INDC(NDS)-0833, 2021). A site's number counts its element's sites in the structure's order.", "Spin–orbit coupling is left out, which can move the gradients at and beside Sb. In our tests it moved some heavy elements' by next to nothing, and Bi's in Bi₂Se₃ by over half.", "The remaining notes are on the crystal's structure and ground state.", "The gap in r²SCAN is typically 20 to 30% too narrow, by our tests."], "structure": {"cell": {"a": 5.307, "b": 9.189, "c": 5.678, "beta": 108.54}, "sites": [["Na", "2a", 0, 0, 0], ["Na", "2a", 0, 0.3141, 0], ["Na", "2a", 0, 0.6641, 0], ["Na", "2b", 0, 0.1578, 0.5], ["Al", "2b", 0, 0.8256, 0.5], ["Sb", "2b", 0, 0.4907, 0.5], ["O", "4c", 0.1936, 0.6609, 0.7031], ["O", "4c", 0.238, 0.8444, 0.2972], ["O", "4c", 0.2471, 0.4685, 0.2968]], "relaxed_in": "r²SCAN", "starting_structure": "a calculated one from the Open Quantum Materials Database"}, "values": {"sites": {"Na1": {"Vzz_1e21_V_per_m2": -1.55, "asymmetry": 0.55, "isotope": "23Na", "quadrupole_coupling_size_MHz": 3.89, "highest_NQR_line_MHz": 2.04}, "Na2": {"Vzz_1e21_V_per_m2": -1.69, "asymmetry": 0.53, "isotope": "23Na", "quadrupole_coupling_size_MHz": 4.26, "highest_NQR_line_MHz": 2.23}, "Na3": {"Vzz_1e21_V_per_m2": -2.39, "asymmetry": 0.16, "isotope": "23Na", "quadrupole_coupling_size_MHz": 6.02, "highest_NQR_line_MHz": 3.02}, "Na4": {"Vzz_1e21_V_per_m2": 0.99, "asymmetry": 0.0, "isotope": "23Na", "quadrupole_coupling_size_MHz": 2.5, "highest_NQR_line_MHz": 1.25}, "Al": {"Vzz_1e21_V_per_m2": 0.41, "asymmetry": 0.46, "isotope": "27Al", "quadrupole_coupling_size_MHz": 1.46, "highest_NQR_line_MHz": 0.422}, "Sb": {"Vzz_1e21_V_per_m2": 2.74, "asymmetry": 0.43, "Vzz_axis": "at 55° to its shortest bond (to O)", "isotope": "121Sb", "quadrupole_coupling_size_MHz": 36.0, "highest_NQR_line_MHz": 10.4}, "O1": {"Vzz_1e21_V_per_m2": 7.77, "asymmetry": 0.62, "isotope": "17O", "quadrupole_coupling_size_MHz": 4.81, "highest_NQR_line_MHz": 1.36}, "O2": {"Vzz_1e21_V_per_m2": 7.91, "asymmetry": 0.56, "isotope": "17O", "quadrupole_coupling_size_MHz": 4.9, "highest_NQR_line_MHz": 1.39}, "O3": {"Vzz_1e21_V_per_m2": 8.01, "asymmetry": 0.55, "isotope": "17O", "quadrupole_coupling_size_MHz": 4.96, "highest_NQR_line_MHz": 1.41}}}, "ground_state": {"method": "r²SCAN", "program": "dft", "energy_above_hull_meV_per_atom": 20, "magnetic_order": "none"}, "notes_on_the_results": {"notes": ["By Löwdin's projections, Sb's p orbital along the axis of Vzz holds 0.63 electrons, and the two across it 0.61 each on average. These counts move charge from anions to cations, so they compare only between sites with like neighbours, and to about 0.03 electron. In our tests an imbalance of under 0.2 electron followed the gradient poorly."]}, "run_times": {"this_property": ["r²SCAN single point with electric field gradients (12 atoms, 294 k-points): 29 s on 4 vCPUs (Intel Xeon).", "r²SCAN single point (12 atoms, 294 k-points): 29 s on 4 vCPUs (Intel Xeon).", "Together these used 3.9 vCPU-minutes."]}}